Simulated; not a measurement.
{"formula": "C6H8N2O2S", "space_group": "P-1", "property": "refractive index and optical absorption", "method": {"name": "r²SCAN+rVV10 by independent particles, moved to HSE06's gap, without excitons, local fields, phonons or spin–orbit coupling", "program": "dft", "known_error": "In our tests on three crystals of molecules or rare-gas atoms the refractive index was 6 to 9% too high, partly because their relaxed cells are denser than the measured ones."}, "notes": ["Local fields, which are strong in a molecule or a molecular ion, would lower the index most along its bonds, and can halve the birefringence, though they hardly changed a carbonate's.", "The onsets rest on HSE06's gap, which is too narrow in such crystals, and leave out excitons, which lower a real edge and so take back much of that error, or reverse it. In our two tests, that gap lay 0.3 and 0.4 eV above the measured edge of absorption.", "Coordinates of k are in the reciprocal axes of the conventional cell.", "The remaining notes are on the crystal's structure and ground state.", "In a crystal of molecules, the gap in r²SCAN+rVV10 was typically 35 to 45% narrower than by G₀W₀ in our tests."], "values": {"refractive_index_at_long_wavelengths": 1.77, "electronic_permittivity": 3.12, "refractive_index_at_589_nm": 1.81, "refractive_index_at_589_nm_by_polarisation": {"at 15° from b": 1.57, "at 36° from a": 1.82, "at 28° from c": 2.03}, "birefringence_at_long_wavelengths": 0.398, "birefringence_at_589_nm": 0.461, "abbe_number": 22, "onset_of_direct_absorption_at_1_per_μm_eV": 4.26, "onset_above_band_gap_eV": 0.57, "onset_of_direct_absorption_at_10_per_μm_eV": 4.46, "direct_absorption_at_589_nm_per_μm": 0, "efficiency_of_an_ideal_solar_cell_0.5_μm_thick_by_direct_absorption_percent": 0.2}, "structure": {"cell": {"a": 6.632, "b": 7.018, "c": 7.996, "alpha": 90.39, "beta": 91.64, "gamma": 104.3}, "sites": [["C", "2i", 0.0288, 0.2695, 0.4343], ["C", "2i", 0.1509, 0.3645, 0.1657], ["C", "2i", 0.2117, 0.2348, 0.0327], ["C", "2i", 0.2202, 0.8126, 0.8154], ["C", "2i", 0.3211, 0.4251, 0.2976], ["C", "2i", 0.3848, 0.9589, 0.7291], ["H", "2i", 0.0975, 0.2063, 0.9293], ["H", "2i", 0.1201, 0.497, 0.1102], ["H", "2i", 0.2253, 0.0958, 0.0863], ["H", "2i", 0.3187, 0.3945, 0.5597], ["H", "2i", 0.3188, 0.0627, 0.6589], ["H", "2i", 0.3619, 0.3117, 0.9848], ["H", "2i", 0.4622, 0.886, 0.6389], ["H", "2i", 0.4971, 0.0352, 0.8244], ["O", "2i", 0.2411, 0.7625, 0.959], ["O", "2i", 0.5014, 0.5135, 0.276], ["N", "2i", 0.0264, 0.7359, 0.7335], ["N", "2i", 0.2384, 0.3584, 0.4468], ["S", "2i", 0.1125, 0.8019, 0.4007]], "relaxed_in": "r²SCAN+rVV10", "starting_structure": "a measured one from the Crystallography Open Database"}, "ground_state": {"method": "r²SCAN+rVV10", "program": "dft", "energy_above_hull_meV_per_atom": 165, "magnetic_order": "none"}, "notes_on_the_results": {"notes": ["Every transition is moved up by 0.91 eV, which makes the least direct gap 3.70 eV, as in HSE06. That is also its band gap.", "The transition across r²SCAN+rVV10's least direct gap, at the zone-boundary point k = (0, 0.5, 0), is weak: its Kane energy 2|p|²/m is 0.01 eV, as a mean over polarisations. The first transition at that point whose mean Kane energy is 1 eV or more lies 0.77 eV higher.", "Direct absorption that is under 1 per μm, but can still matter in a thick piece, begins at the least direct gap of 3.70 eV.", "Some polarisation reaches 1 per μm at 3.79 eV, and each has done so by 4.48 eV. But they don't all reach it at once until 5.14 eV.", "Up to 11 eV, the mean ε₂, smoothed by 0.1 eV, has peaks of 5.7 at 4.7 eV, 2.8 at 5.8 eV, 1.2 at 7.0 eV and 2.3 at 9.7 eV.", "The remaining notes are on the crystal's structure and ground state.", "Its volume ends 7% smaller than in the measured structure from which it began. The calculation leaves out thermal and zero-point expansion."]}, "run_times": {"this_property": ["HSE06 single point with band energies (38 atoms, 32 k-points, bands at 5 k-points): 22 s on 16 vCPUs (Intel Xeon 6975P-C).", "r²SCAN+rVV10 single point with independent-particle optics (38 atoms, 48 k-points, 150 bands, k·p interpolation between the k-points): 46 s on 16 vCPUs (Intel Xeon).", "r²SCAN+rVV10 single point with independent-particle optics (38 atoms, 48 k-points, 1 k-point for the optics, 53 empty bands): 14 s on 16 vCPUs (AMD EPYC).", "Together these used 22 vCPU-minutes."]}}